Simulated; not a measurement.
{"formula": "VFeCoAl", "space_group": "F-43m", "property": "optical response and colour of a metal", "method": {"name": "r²SCAN", "program": "dft", "known_error": "In our tests on 21 metals, its reflectance near 633 nm missed the measured one by 4 percentage points in the median, but by 19 to 28 in copper, TiN and AuAl₂, and in an earlier test by 38 in VN."}, "notes": ["The spectrum is that of independent particles, without local fields or spin–orbit coupling. The free electrons' damping isn't calculated, but taken as 0.1 eV. The transitions between bands are smeared by 0.1 eV, and their lifetimes, which would smooth peaks and dips, are left out.", "A reflectance is a flat surface's at normal incidence, and the colour is that of its mirror reflection in daylight. They and ε are means over polarisations. The film is free-standing and has that mean ε, and the sunlight is AM1.5G. The sphere is far smaller than the wavelength, and a value for a range is a mean over photon energy.", "These are the figures of the magnetic order that is given, and can change much with that order. The plasma energy and colour can be far off if the moments are false. Its magnetic order, with its orbitals, has less symmetry than the structure, and so adds to any difference between polarisations. Domains, or warmth, would average that part out.", "The lowest plasmon is taken as the first energy at which ε₁ rises through zero with an ε₂ under 2, or under 5 if that zero is sharp. The strongest peak of energy loss can lie far higher. Over 8 eV ε₁ often grazes zero, so the plasmon can be many eV wide, and another zero could have counted. Its energy hasn't been tested against measurement.", "The remaining notes are on the crystal's structure and ground state.", "r²SCAN puts the magnetic metals Cr, Fe and Co too low in energy beside many of their compounds, so one that has been made can seem unstable, most of all where that element is among its competing phases.", "r²SCAN can give a metal moments that are too large, or that the real one lacks, and can choose the wrong order."], "caution": "The crystal's structure or ground state is in some doubt; see the notes after the results.", "values": {"unscreened_plasma_energy_of_free_electrons_eV": 3.47, "polarisation_of_plasmon_and_onset": "in the direction in which the crystal conducts best", "lowest_plasmon_eV": 18.16, "interband_onset_eV": null, "reflectance_percent": {"450 nm": 62, "550 nm": 58, "633 nm": 55, "650 nm": 55}, "permittivity_at_633_nm": {"ε1": 16, "ε2": 29}, "interband_ε2": {"0.5 eV": 15, "0.75 eV": 22, "1 eV": 23, "1.25 eV": 26, "1.5 eV": 25, "2 eV": 29, "3 eV": 24, "5 eV": 6.2}, "colour_CIELAB": {"L*": 81, "a*": -1, "b*": -4, "C*": 4}, "sunlight_absorbed_by_an_opaque_piece_percent": 43, "daylight_through_a_10_nm_film_percent": 12, "width_of_hyperbolic_range_eV": null, "absorption_of_a_small_sphere_in_water_um2_per_um3": {"400 to 700 nm": 8.0, "700 to 1350 nm": 3.3}, "mean_interband_ε2_from_800_to_2500_nm": 23}, "structure": {"cell": {"a": 5.732}, "sites": [["V", "4a", 0, 0, 0], ["Fe", "4c", 0.25, 0.25, 0.25], ["Co", "4d", 0.75, 0.75, 0.75], ["Al", "4b", 0.5, 0.5, 0.5]], "relaxed_in": "r²SCAN", "starting_structure": "a calculated one from the Materials Project"}, "ground_state": {"method": "r²SCAN", "program": "dft", "energy_above_hull_meV_per_atom": 11, "magnetic_order": "antiferromagnetic"}, "notes_on_the_results": {"notes": ["The free electrons' plasma energy is 3.47 eV (4.1 along a, 4.1 along b and 1.3 along c). The plasmon is given for light polarised in the direction in which the crystal conducts best. That polarisation's ε₁ first rises through zero at 0.68 eV, but with an ε₂ of 25 that is too damped to count as a plasmon. The lowest zero that is sharp, or has little loss, is the plasmon at 18.16 eV.", "Up to 8 eV, the mean ε₂ of the transitions between bands has a local peak of 38 at 2.4 eV. For light polarised in the direction in which the crystal conducts best, the ε₂ of the transitions between bands is already over 1 at 0.3 eV, the lowest energy that is looked at, so no onset is given. A clear window, in which it stays under 1 just above the plasmon, is looked for only where the plasmon lies under 5 eV.", "At 633 nm, depending on the polarisation, the reflectance runs from 54 to 57%, a contrast of 3 points.", "The absorption of a small sphere of it in water has no strong, clear peak between 0.5 and 5 eV, but rises to 85 μm² per μm³ by 5 eV. The sphere's plasmon needs ε₁ near −3.5 and a small ε₂.", "From 0.3 eV, the lowest energy that is looked at, to 0.51 eV the crystal is hyperbolic: ε₁ is negative for one polarisation and positive for another, and in both larger in size than ε₂. The loss matters least at 0.36 eV, where ε is −95 + 63i along a and 29 + 13i along c. Its upper end is set by the negative ε₁, and just beyond it ε is −29 + 29i along a.", "The order of its spins splits polarisations that the structure makes alike, so its contrast between polarisations and any hyperbolic range may owe something to that order, and aren't given as values.", "The remaining notes are on the crystal's structure and ground state.", "In its magnetic order, a distortion strains the crystal by up to 2.2%, which is averaged out in the structure that is given."]}, "run_times": {"this_property": ["r²SCAN single point with independent-particle optics (8 atoms, 864 k-points, 61 empty bands, k·p interpolation between the k-points, spin-polarised): 15 min on 4 vCPUs (AMD EPYC)."]}}